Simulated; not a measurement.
{"material": "amorphous SiO₂/largely crystalline HfO₂ with an oxide layer of 75% Tl and 25% Al", "family": "dipole layers between amorphous silica and largely crystalline hafnia", "design": {"dopant": "Al", "codopant": "Tl", "share": 75}, "added_cations_1e14_per_cm2": {"Al": 1.81, "Tl": 5.44}, "method": "Learned potentials made this structure. NEP89 quenched the two films, and PET-MAD relaxed them, and then, with every mass set to 25 u, melted the middle of the stack at 5000 K, held it at 3200 K for 4.5 ps, cooled it to 1400 K in 9 ps and then to 100 K, and relaxed it. r²SCAN at 500 eV (PAW, Γ point, dipole correction) then relaxed it for up to 12 steps, towards 0.12 eV/Å. Atoms tagged 0 stayed where the potentials put them, and those tagged 2 moved as one body. The undoped stacks' and crystalline oxides' values were calculated beforehand in the DFT code, with the same PAW files. A threshold shift is the vacuum step of a blank, which is the same stack with a layer of HfO₂, less this stack's.", "check_against_measurements": "This method missed its check: for six elements, differences between mean shifts were 0.32 V off, where 0.25 was allowed and predicting no change gives 0.44. That supports a large change's direction, and not its size. The other quantities are unchecked. Measured with Al alone, in other stacks: +40 mV for each 10¹⁴/cm² (Suarez-Segovia et al., IEEE Electron Device Letters), and +0.12 V for 0.56 nm of its oxide (Zheng et al., IEEE Transactions on Electron Devices, 2022). No measured shift was compared for Tl.", "limits": "There is no silicon channel, gate metal or fixed charge, and the layer was put at the interface by hand. The potentials have no explicit long-range electrostatics. PET-MAD's energies favour large dipoles more than r²SCAN's do, so it probably exaggerates differences between layers. The slab's free faces can set its gap. The melt's height is fixed by an assumed volume for each oxide, which the added thickness mostly repeats.", "note": "This is one small glass. Its step scatters from glass to glass by 0.6 to 1.2 V, depending on the layer, so only the mean of many is a prediction. A state's shares are as the DFT code divides it among the atoms, and another division would give other shares.", "zero_of_the_shifts": "The blank only adds HfO₂ to HfO₂, which should shift nothing, yet its vacuum step lies 0.26 ± 0.05 V from that of the stack with no layer, for an unknown cause. So the zero of these shifts is unsure by about that much, and those from the blank were mostly more negative than the measured ones.", "threshold_shift_of_all_cells_V": {"mean": -1.077, "standard_error": 0.091, "cells": 123, "mean_from_the_stack_with_no_layer": -0.815}, "r2SCAN": {"vacuum_step_hafnia_less_silica_eV": -1.272, "slab_gap_eV": 3.559, "highest_filled_state_shares": {"O": 0.76, "Si": 0.04, "Hf": 0.0, "Tl": 0.21, "Al": 0.0}, "lowest_empty_state_shares": {"O": 0.37, "Si": 0.03, "Hf": 0.03, "Tl": 0.58, "Al": 0.0}, "threshold_shift_V": 0.505, "largest_force_left_eV_per_angstrom": 0.705, "dopants": {"Al": {"effective_coordination_number": 3.98, "oxygen_bond_angstrom": 1.777, "share_of_its_oxygens_on_Si": 0.25, "share_of_its_oxygens_on_Hf": 0.75}, "Tl": {"effective_coordination_number": 3.12, "oxygen_bond_angstrom": 2.649, "share_of_its_oxygens_on_Si": 0.89, "share_of_its_oxygens_on_Hf": 0.22}}, "Si_O_Si_bridges": 44, "oxygens_on_one_Si": 9, "O_O_bonds": 0}, "structure_from_the_learned_potentials": {"cell_angstrom": [10.5, 10.5, 29.0], "elements": "O Si Si O O Si Si O O Si O O O O O O Si Si O O O O O Si O O O O O Si O O Si Si Si O O O O O Si O Si O O Si O Si O O O O O O Si Si Si O Si O Si O O O O O Si Si Si O O O O O Hf O O O O O Hf O Hf O Hf O O O O Hf O O O O O Hf O Hf Hf O Hf O O Hf Hf O O O O Hf O O Hf O O Hf Hf O Hf Hf O Hf Hf O O O Hf O O O O Hf O Hf O O Hf Hf O O O O O O O Tl Tl Tl O Tl Al Tl O O O Tl Al O", "tags": "10001001011011011111001100001111101001110010110010011001110010110010011122221221212122121122222112222121121211221221121211111121211221122211111111111111111111", "positions_angstrom": [[0.776, 4.177, 10.646], [0.858, 0.258, 6.48], [0.683, 7.931, 6.132], [0.767, 7.976, 7.763], [6.842, 1.512, 13.815], [5.648, 7.048, 6.387], [1.409, 3.101, 6.546], [4.016, 6.428, 12.31], [6.904, 7.275, 5.335], [3.621, 1.035, 11.05], [0.146, 10.327, 11.72], [8.52, 2.298, 8.008], [4.089, 0.658, 9.603], [6.93, 10.17, 12.055], [2.857, 6.079, 7.852], [2.839, 10.418, 11.978], [2.332, 6.613, 12.118], [5.876, 0.536, 12.992], [9.389, 5.961, 11.509], [1.836, 8.95, 10.103], [10.346, 3.455, 6.287], [1.143, 9.414, 5.598], [4.899, 1.414, 12.042], [9.963, 0.611, 10.329], [4.306, 6.373, 5.731], [8.108, 4.556, 6.786], [7.948, 8.412, 7.419], [8.141, 2.042, 5.535], [8.046, 8.118, 10.953], [8.09, 2.762, 9.498], [9.2, 4.519, 16.708], [2.137, 6.413, 10.513], [5.153, 6.711, 11.171], [8.178, 8.204, 5.799], [6.733, 9.081, 10.891], [1.36, 10.481, 8.003], [1.685, 6.778, 5.605], [0.463, 1.781, 9.947], [6.54, 9.605, 9.399], [1.728, 8.128, 12.515], [8.206, 0.493, 6.088], [6.148, 6.028, 7.535], [8.015, 3.445, 16.853], [6.993, 0.261, 7.183], [1.753, 5.621, 13.206], [1.593, 9.492, 11.615], [1.627, 2.932, 8.132], [8.802, 3.104, 6.611], [9.944, 9.759, 9.394], [5.395, 8.51, 7.116], [6.852, 3.969, 9.037], [8.773, 3.777, 10.497], [4.59, 6.246, 9.747], [9.749, 0.4, 6.602], [2.838, 5.842, 6.258], [1.674, 3.032, 9.854], [8.107, 6.504, 10.688], [6.638, 6.034, 11.305], [6.639, 9.308, 7.852], [1.596, 1.596, 5.912], [9.922, 4.377, 11.483], [2.412, 4.269, 5.973], [5.378, 8.3, 11.262], [2.599, 2.304, 11.085], [9.667, 7.594, 5.609], [8.064, 9.692, 5.094], [3.103, 5.681, 9.405], [0.899, 9.18, 8.854], [7.376, 5.182, 8.104], [8.23, 6.152, 9.105], [9.75, 3.73, 12.925], [3.06, 4.106, 9.623], [4.626, 6.568, 22.095], [4.296, 8.317, 23.906], [3.148, 10.068, 23.48], [7.105, 4.818, 23.86], [8.655, 4.988, 20.07], [9.549, 8.321, 23.903], [7.148, 10.071, 21.9], [6.94, 3.65, 18.113], [0.484, 1.318, 22.374], [4.248, 3.238, 18.398], [5.74, 4.817, 22.381], [8.517, 8.291, 20.166], [3.15, 3.068, 23.478], [1.853, 4.823, 23.856], [4.634, 8.125, 16.477], [7.154, 6.562, 21.898], [7.102, 3.313, 15.546], [7.358, 9.979, 19.78], [4.624, 3.068, 22.087], [4.622, 10.071, 22.095], [9.875, 6.572, 22.09], [1.851, 1.318, 23.846], [9.548, 4.823, 23.906], [2.117, 10.17, 19.655], [1.259, 3.571, 18.068], [8.404, 6.568, 23.483], [5.739, 1.32, 22.385], [9.546, 1.314, 23.902], [8.402, 3.069, 23.488], [3.616, 10.137, 18.146], [1.898, 3.072, 21.894], [2.383, 3.341, 19.594], [4.796, 1.276, 18.457], [7.154, 3.069, 21.902], [3.429, 5.222, 19.535], [9.874, 3.072, 22.098], [0.68, 1.195, 20.138], [9.865, 1.106, 18.535], [9.868, 10.068, 22.085], [7.107, 8.318, 23.852], [10.118, 4.935, 18.48], [1.898, 10.065, 21.893], [1.903, 6.568, 21.893], [7.723, 3.154, 19.937], [7.382, 6.552, 19.763], [4.293, 1.323, 23.906], [4.798, 8.29, 18.489], [3.15, 6.567, 23.481], [5.718, 6.388, 18.428], [5.565, 9.8, 15.875], [2.025, 6.613, 19.854], [7.435, 10.113, 15.528], [9.442, 3.056, 18.877], [0.761, 9.994, 18.157], [0.489, 4.822, 22.379], [0.865, 6.698, 18.204], [1.855, 8.32, 23.85], [3.169, 1.436, 19.776], [0.729, 8.354, 20.265], [8.402, 10.067, 23.482], [7.104, 1.322, 23.861], [9.937, 8.305, 18.695], [5.99, 8.308, 20.233], [4.295, 4.814, 23.901], [0.488, 8.322, 22.375], [5.736, 8.319, 22.382], [8.783, 6.708, 18.231], [5.993, 1.306, 20.082], [6.099, 4.694, 20.298], [5.046, 10.05, 13.984], [8.474, 1.174, 20.014], [3.214, 8.226, 19.706], [8.427, 1.299, 10.295], [7.179, 3.946, 13.217], [2.328, 7.618, 15.371], [4.5, 2.104, 7.861], [8.544, 1.835, 16.83], [3.605, 3.716, 13.11], [5.073, 4.753, 18.852], [8.944, 9.163, 13.706], [0.884, 4.871, 20.262], [6.099, 9.826, 18.154], [8.764, 9.905, 18.244], [0.66, 3.898, 14.758], [7.174, 1.475, 15.572], [5.513, 1.23, 16.468]]}, "structure_after_r2SCAN": {"cell_angstrom": [10.5, 10.5, 29.0], "elements": "O Si Si O O Si Si O O Si O O O O O O Si Si O O O O O Si O O O O O Si O O Si Si Si O O O O O Si O Si O O Si O Si O O O O O O Si Si Si O Si O Si O O O O O Si Si Si O O O O O Hf O O O O O Hf O Hf O Hf O O O O Hf O O O O O Hf O Hf Hf O Hf O O Hf Hf O O O O Hf O O Hf O O Hf Hf O Hf Hf O Hf Hf O O O Hf O O O O Hf O Hf O O Hf Hf O O O O O O O Tl Tl Tl O Tl Al Tl O O O Tl Al O", "tags": "10001001011011011111001100001111101001110010110010011001110010110010011122221221212122121122222112222121121211221221121211111121211221122211111111111111111111", "positions_angstrom": [[0.802, 4.211, 10.543], [0.858, 0.258, 6.48], [0.683, 7.931, 6.132], [0.767, 7.976, 7.763], [7.119, 1.766, 13.814], [5.648, 7.048, 6.387], [1.409, 3.101, 6.546], [4.026, 6.446, 12.325], [6.904, 7.275, 5.335], [3.692, 1.155, 11.257], [0.208, 10.296, 11.746], [8.52, 2.298, 8.008], [4.323, 0.827, 9.86], [6.866, 10.31, 12.044], [2.857, 6.079, 7.852], [2.902, 10.415, 12.039], [2.323, 6.544, 12.093], [6.079, 0.729, 13.144], [9.436, 6.058, 11.422], [1.892, 8.988, 10.077], [10.346, 3.455, 6.287], [1.143, 9.414, 5.598], [4.863, 1.52, 12.408], [10.02, 0.611, 10.368], [4.306, 6.373, 5.731], [8.108, 4.556, 6.786], [7.948, 8.412, 7.419], [8.141, 2.042, 5.535], [8.021, 8.177, 11.001], [8.111, 2.769, 9.502], [10.876, 4.193, 16.651], [2.184, 6.424, 10.472], [5.181, 6.717, 11.193], [8.178, 8.204, 5.799], [6.707, 9.155, 10.938], [1.36, 10.481, 8.003], [1.685, 6.778, 5.605], [0.57, 1.748, 10.009], [6.5, 9.563, 9.408], [1.774, 8.093, 12.471], [8.206, 0.493, 6.088], [6.148, 6.028, 7.535], [9.748, 3.037, 16.775], [6.993, 0.261, 7.183], [1.731, 5.445, 13.03], [1.669, 9.488, 11.603], [1.627, 2.932, 8.132], [8.802, 3.104, 6.611], [9.964, 9.758, 9.43], [5.395, 8.51, 7.116], [6.852, 3.969, 9.037], [8.823, 3.847, 10.408], [4.631, 6.27, 9.762], [9.749, 0.4, 6.602], [2.838, 5.842, 6.258], [1.742, 3.032, 9.869], [8.097, 6.573, 10.675], [6.671, 6.031, 11.35], [6.639, 9.308, 7.852], [1.596, 1.596, 5.912], [9.965, 4.479, 11.371], [2.412, 4.269, 5.973], [5.402, 8.306, 11.374], [2.636, 2.392, 11.214], [9.667, 7.594, 5.609], [8.064, 9.692, 5.094], [3.148, 5.674, 9.392], [0.899, 9.18, 8.854], [7.376, 5.182, 8.104], [8.189, 6.199, 9.099], [9.75, 3.859, 12.823], [3.133, 4.09, 9.591], [6.395, 6.399, 22.039], [6.065, 8.148, 23.85], [4.916, 9.898, 23.424], [8.874, 4.649, 23.803], [10.392, 4.808, 19.966], [11.318, 8.151, 23.847], [8.916, 9.902, 21.844], [8.661, 3.298, 18.021], [2.252, 1.149, 22.317], [5.94, 3.138, 18.45], [7.509, 4.648, 22.325], [10.264, 8.087, 20.113], [4.919, 2.898, 23.421], [3.621, 4.654, 23.8], [6.212, 8.004, 16.402], [8.922, 6.393, 21.842], [8.937, 3.016, 15.352], [9.073, 9.782, 19.705], [6.392, 2.899, 22.03], [6.391, 9.901, 22.039], [11.643, 6.402, 22.034], [3.62, 1.149, 23.79], [11.317, 4.654, 23.85], [3.789, 10.021, 19.534], [3.045, 3.459, 17.978], [10.172, 6.399, 23.427], [7.507, 1.151, 22.328], [11.315, 1.144, 23.845], [10.17, 2.9, 23.432], [5.31, 10.103, 17.879], [3.667, 2.903, 21.837], [4.082, 3.207, 19.547], [6.507, 1.199, 18.521], [8.922, 2.899, 21.845], [5.157, 5.132, 19.524], [11.643, 2.903, 22.041], [2.392, 0.97, 20.04], [11.512, 0.872, 18.377], [11.637, 9.899, 22.029], [8.876, 8.148, 23.795], [11.828, 4.715, 18.35], [3.667, 9.896, 21.836], [3.671, 6.398, 21.837], [9.477, 2.941, 19.86], [9.141, 6.354, 19.695], [6.061, 1.153, 23.849], [6.552, 8.072, 18.389], [4.919, 6.398, 23.425], [7.462, 6.203, 18.334], [6.604, 9.887, 16.014], [3.716, 6.472, 19.797], [8.346, 10.186, 15.104], [11.22, 2.84, 18.875], [2.444, 9.79, 18.035], [2.258, 4.653, 22.322], [2.532, 6.497, 18.174], [3.624, 8.151, 23.794], [4.874, 1.261, 19.749], [2.467, 8.211, 20.192], [10.17, 9.898, 23.426], [8.873, 1.153, 23.804], [11.645, 8.098, 18.626], [7.724, 8.108, 20.156], [6.063, 4.644, 23.844], [2.256, 8.152, 22.319], [7.505, 8.15, 22.325], [10.459, 6.524, 18.121], [7.752, 1.158, 20.101], [7.866, 4.52, 20.224], [5.48, 10.239, 14.352], [10.202, 0.942, 19.91], [4.915, 8.093, 19.486], [8.502, 1.34, 10.324], [7.615, 4.416, 13.782], [3.917, 8.247, 14.69], [4.604, 2.214, 7.988], [10.272, 1.491, 16.822], [4.01, 3.936, 13.419], [6.761, 4.634, 18.864], [9.429, 8.447, 13.621], [2.616, 4.698, 20.199], [7.726, 9.72, 18.127], [10.416, 9.634, 18.141], [1.056, 3.185, 14.024], [8.193, 1.449, 15.217], [6.983, 1.335, 16.559]]}, "run_times": ["melt and quench of 2 cells with the learned potential PET-MAD, 64 runs (158 atoms): 2,006 to 5,754 s each on 4 vCPUs (AMD EPYC, Intel Xeon).", "r²SCAN relaxation, 123 runs (158 atoms): 98 to 1,261 s each on 16 vCPUs (AMD EPYC, Intel Xeon).", "HSE06 single point, 4 runs (158 atoms): 378 to 661 s each on 16 vCPUs (AMD EPYC, Intel Xeon)."]}